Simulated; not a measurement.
{"formula": "LaSnTe", "space_group": "P4/nmm", "property": "plasma frequency and Fermi velocity", "method": {"name": "r²SCAN+rVV10", "program": "The DFT code and BoltzTraP2 26.3.1", "known_error": "In our tests on 28 metals, its plasma frequencies missed the measured ones by 13% in the median and were mostly too high, most of all in the magnets Fe and FeSn, at 1.7 and 2.6 times the measured."}, "notes": ["BoltzTraP2 interpolated the bands from 4807 irreducible k-points. The sums over the Fermi surface are at 300 K, without spin–orbit coupling. The plasma frequency is Drude's, unscreened. All electrons are taken to have one mean free path λ, which isn't calculated. Correlations that make electrons heavier are left out."], "values": {"plasma_frequency_eV": 4.54, "rms_fermi_velocity_1e5_m_per_s": 6.2, "resistivity_times_mean_free_path_1e-16_ohm_m2": 18.2, "lowest_plasma_frequency_eV": 2.28, "highest_plasma_frequency_eV": 5.33, "resistivity_times_mean_free_path_along_best_axis_1e-16_ohm_m2": 14.3, "resistivity_times_mean_free_path_along_worst_axis_1e-16_ohm_m2": 40.8}, "structure": {"origin_choice": 2, "cell": {"a": 4.37, "c": 9.866}, "sites": [["La", "2c", 0.25, 0.25, 0.2841], ["Sn", "2a", 0.75, 0.25, 0], ["Te", "2c", 0.25, 0.25, 0.6266]], "relaxed_in": "r²SCAN+rVV10", "starting_structure": "a calculated one from the Alexandria database"}, "ground_state": {"method": "r²SCAN+rVV10", "program": "dft", "energy_above_hull_meV_per_atom": 49, "magnetic_order": "none"}, "notes_on_the_results": {"notes": ["The plasma frequency is 5.33 eV in the ab plane and 2.28 along c, with a root mean square of 4.54. On their own k-mesh, these sums have 0.64 states per eV and atom at the Fermi level.", "The resistivity times λ is 14.3 × 10⁻¹⁶ Ω m² in the ab plane and 40.8 along c, with a harmonic mean of 18.2."]}, "run_times": {"this_property": ["r²SCAN+rVV10 single point with band energies (6 atoms, 256 k-points, bands at 50 k-points): 16 s on 4 vCPUs (AMD EPYC).", "r²SCAN+rVV10 single point with band energies, 11 runs (6 atoms, 256 k-points): from 7 s (bands at 126 k-points) to 33 s (bands at 2,403 k-points) on 16 vCPUs (AMD EPYC), summing to 2.9 min.", "BoltzTraP2, band interpolation and Boltzmann transport, 5 runs (6 atoms, 4 bands): from 8 s (276 irreducible k-points) to 39 s (1,771 irreducible k-points) on 4 vCPUs (AMD EPYC), summing to 84 s.", "BoltzTraP2, band interpolation and Boltzmann transport (6 atoms, 4 bands, 4,807 irreducible k-points): 1.9 min on 32 vCPUs (AMD EPYC).", "Together these used 1.9 vCPU-hours."]}}